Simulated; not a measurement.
{"formula": "CsInBrCl", "space_group": "R3m", "property": "band gap", "method": {"name": "HSE06, without phonons or spin–orbit coupling, but for the values that name the coupling", "program": "dft", "known_error": "In our tests on 31 oxides and halides of Zn, Cd, Ga, In, Ge, Sn or Sb, HSE06's gap was nearly always narrower than the measured one, by 0.55 eV on average."}, "notes": ["HSE06's band edges were sought on its k-mesh, at points where the ground state's bands lie at or near their edges, and where its own levels pointed to a narrower gap. So a place that symmetry doesn't fix is usually taken from those bands, and is only rough.", "Coordinates of k are in the reciprocal axes of the conventional cell."], "values": {"band_gap_eV": 3.5, "gap_type": "indirect", "valence_top_at": "near k = (0.34, 0.34, 0)", "conduction_bottom_at": "zone-boundary point k = (0, 0, 1.5)", "least_direct_gap_eV": 3.6, "least_direct_gap_at": "zone-boundary point k = (0, 0, 1.5)", "band_gap_with_spin_orbit_eV": 3.45}, "structure": {"cell": {"a": 4.634, "c": 24.667}, "sites": [["Cs", "3a", 0, 0, 0], ["In", "3a", 0, 0, 0.1606], ["Br", "3a", 0, 0, 0.5709], ["Cl", "3a", 0, 0, 0.7524]], "relaxed_in": "r²SCAN+rVV10", "starting_structure": "a calculated one from the Alexandria database"}, "ground_state": {"method": "r²SCAN+rVV10", "program": "dft", "energy_above_hull_meV_per_atom": 127, "band_gap_eV": 2.97, "magnetic_order": "none"}, "notes_on_the_results": {"notes": ["The gap with spin–orbit coupling is HSE06's, less the 0.05 eV that the coupling takes from the gap in r²SCAN on this structure."]}, "run_times": {"this_property": ["HSE06 single point with band energies (4 atoms, 64 k-points, bands at 3 k-points): 19 s on 16 vCPUs (Intel Xeon).", "r²SCAN single point, 2 runs (4 atoms): 8 s (64 k-points) and 10 s (256 k-points) on 4 vCPUs (Intel Xeon).", "r²SCAN single point with band energies, 2 runs (4 atoms, 64 k-points): 9 s (bands at 49 k-points) and 9 s (bands at 14 k-points) on 4 vCPUs (Intel Xeon).", "r²SCAN+SOC single point with band energies (4 atoms, 64 k-points, with a search for the band edges over many further k-points): 10 s on 16 vCPUs (Intel Xeon).", "Together these used 10 vCPU-minutes.", "Of these, the runs added for a study of the band edges with spin–orbit coupling (methods run: r²SCAN, r²SCAN+SOC) used 5.1 vCPU-minutes.", "A calculation may also rest on runs that weren't added for it."]}}